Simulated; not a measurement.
{"formula": "ScAg", "space_group": "Pm-3m", "property": "relaxed structure and formation energy", "method": {"name": "r²SCAN", "program": "dft", "known_error": "On alloys and other crystals with few anions or none in our tests, it missed measured formation enthalpies by 0.05 eV per atom and volumes by 1.5% on average."}, "notes": ["A learned potential took the relaxation's first steps, and DFT finished it. No distortion of lower symmetry was looked for, except any that an order of spins or orbitals brings, so the crystal may be unstable against one.", "The hull is built from a list of measured and predicted phases of these elements, in the same method. Most of those were relaxed by a learned potential and then loosely by DFT, which in a few left the potential's cell as it was.", "In our tests the cohesive energies of 22 transition metals missed by 0.4 eV per atom on average, and a compound carries its elements' errors in proportion.", "The states at the Fermi level are averaged over about 0.1 eV.", "The formation energy is relative to hcp Sc (ferromagnetic in r²SCAN, unlike the real metal; the moments lower it by about 40 meV per atom) and fcc Ag.", "Our list of phases has no other structure of this formula, so none was compared."], "values": {"formation_energy_eV_per_atom": -0.266, "energy_above_hull_meV_per_atom": 0, "cohesive_energy_eV_per_atom": 3.71, "band_gap_eV": 0.0, "states_at_fermi_level_per_eV_per_atom": 0.68, "unenhanced_sommerfeld_coefficient_mJ_per_K2_per_mol_of_atoms": 1.61, "density_g_per_cm3": 6.37, "volume_Å3_per_atom": 19.92, "magnetic_order": "none", "dimensions_of_bonding": 3, "is_polar": false, "nearest_neighbours_Å": {"Sc–Ag": 2.96}, "neighbours": {"Sc": "8 Ag at 2.96 Å and 6 Sc at 3.42 Å", "Ag": "8 Sc at 2.96 Å and 6 Ag at 3.42 Å"}, "lowest_mixture_of_other_formulas": [{"formula": "Sc2Ag", "space_group": "Fd-3m", "share_of_atoms": 0.5, "formation_energy_eV_per_atom": -0.195, "structure_is_from": "Alexandria"}, {"formula": "ScAg2", "space_group": "I4/mmm", "share_of_atoms": 0.5, "formation_energy_eV_per_atom": -0.292, "structure_is_from": "the Materials Project"}], "energy_above_that_mixture_meV_per_atom": -22}, "measured": ["Measured at an unlisted temperature: a = 3.412 Å (Transactions of the Metallurgical Society of AIME 224, 1082, 1962; COD 1509537). The relaxed volume is 0.3% larger.", "The measured enthalpy of formation is −0.272 ± 0.017 eV per atom, taken here to be of the form with space group Pm-3m (quoted by Nepal et al., arXiv:2007.11150, 2020).", "The measured melting point is 1523 K, from the liquidus (Gerbes, thesis, 2002).", "A measured enthalpy of formation is usually for about 298 K, and from the elements in their standard states. It includes zero-point motion and the heat that the compound and its elements take up from 0 K, which a calculated formation energy leaves out.", "Measured: formation enthalpy -52.5 kJ/mol, or -0.272 eV/atom.", "Measured: formation enthalpy -52.5 kJ/mol.", "Measured: volume 19.86 Å³/atom (diffraction)."], "structure": {"cell": {"a": 3.415}, "sites": [["Sc", "1a", 0, 0, 0], ["Ag", "1b", 0.5, 0.5, 0.5]], "relaxed_in": "r²SCAN", "before_relaxation": {"source": "a measured one from the Crystallography Open Database", "space_group": "Pm-3m", "cell": {"a": 3.412}, "sites": [["Sc", "1a", 0, 0, 0], ["Ag", "1b", 0.5, 0.5, 0.5]]}}, "notes_on_the_results": {"notes": ["The relaxed crystal is itself among the listed phases, one from the Materials Project, and the Materials Project or the COD lists a sample in its space group.", "No lower state came from starting with parallel or opposed spins."]}, "run_times": {"relaxation_and_ground_state": ["r²SCAN single point, 10 runs: from 2 s (2 atoms, 1,458 k-points, light settings) to 21 s (4 atoms, 864 k-points, spin-polarised, light settings) on 4 vCPUs, summing to 72 s.", "r²SCAN relaxation, 2 runs (2 atoms): 11 s (5,324 k-points, 2 steps) and 13 s (2,916 k-points, 4 steps) on 4 vCPUs (Intel Xeon).", "r²SCAN single point with band energies (2 atoms, 1,024 k-points, bands at 190 k-points): 2 s on 4 vCPUs (AMD EPYC).", "Together these used 6.5 vCPU-minutes."]}}